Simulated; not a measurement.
{"formula": "Co3Si2O5(OH)4", "space_group": "P31m", "property": "electric field gradients and quadrupole couplings", "method": {"name": "r²SCAN+U+rVV10 (U = 2.3 eV on Co)", "program": "dft", "known_error": "In our tests on 74 crystals, none a known magnet or with a U, 83 quadrupole couplings lay typically 10% from the measured ones, but small ones can be far off, and in four salts with nearly degenerate d orbitals Fe's Mössbauer splittings were mostly 1.6 to 3 times too large."}, "notes": ["The gradients are for atoms at rest. Vzz is the tensor's principal value of largest size. A coupling is the size of eQVzz/h, for the isotope's tabulated quadrupole moment Q (Stone, IAEA, INDC(NDS)-0833, 2021). A site's number counts its element's sites in the structure's order.", "The gradients are those of the magnetic state, whose order, uneven filling of the orbitals or slight distortion can give a site a gradient or an asymmetry that the structure's symmetry forbids. Where it makes a site's atoms differ, the largest is given. An NQR line leaves out the hyperfine field of that order, which would split it.", "Our tests had no ²H. Where water or a CH₃, NH₃ or NH₄ group turns, a measured coupling is an average, and can be far smaller.", "The remaining notes are on the crystal's structure and ground state.", "In our tests on oxides, the gap in r²SCAN with a U missed measured ones by 0.5 eV on average, and was about as often too wide as too narrow.", "r²SCAN+U+rVV10 can choose the wrong magnetic order, or give one to a crystal that really has none."], "caution": "The crystal's structure or ground state is in some doubt; see the notes after the results.", "values": {"sites": {"Co": {"Vzz_1e21_V_per_m2": -10.9, "asymmetry": 0.32, "isotope": "59Co", "quadrupole_coupling_size_MHz": 111, "highest_NQR_line_MHz": 23.5}, "H1": {"Vzz_1e21_V_per_m2": 4.53, "asymmetry": 0.0, "isotope": "2H", "quadrupole_coupling_size_MHz": 0.313, "highest_NQR_line_MHz": 0.235}, "H2": {"Vzz_1e21_V_per_m2": 4.32, "asymmetry": 0.01, "isotope": "2H", "quadrupole_coupling_size_MHz": 0.298, "highest_NQR_line_MHz": 0.224}, "Si": {"Vzz_1e21_V_per_m2": -1.94, "asymmetry": 0.0}, "O1": {"Vzz_1e21_V_per_m2": 13.3, "asymmetry": 0.0, "isotope": "17O", "quadrupole_coupling_size_MHz": 8.25, "highest_NQR_line_MHz": 2.48}, "O2": {"Vzz_1e21_V_per_m2": 4.66, "asymmetry": 0.0, "isotope": "17O", "quadrupole_coupling_size_MHz": 2.89, "highest_NQR_line_MHz": 0.866}, "O3": {"Vzz_1e21_V_per_m2": 9.06, "asymmetry": 0.22, "isotope": "17O", "quadrupole_coupling_size_MHz": 5.61, "highest_NQR_line_MHz": 1.67}, "O4": {"Vzz_1e21_V_per_m2": 11.7, "asymmetry": 0.04, "isotope": "17O", "quadrupole_coupling_size_MHz": 7.22, "highest_NQR_line_MHz": 2.17}}}, "structure": {"cell": {"a": 5.318, "c": 7.288}, "sites": [["Co", "3c", 0.3339, 0, 0], ["H", "1a", 0, 0, 0.2835], ["H", "3c", 0.656, 0, 0.7274], ["Si", "2b", "1/3", "2/3", 0.3844], ["O", "1a", 0, 0, 0.1515], ["O", "2b", "1/3", "2/3", 0.1657], ["O", "3c", 0.511, 0, 0.4666], ["O", "3c", 0.6632, 0, 0.8595]], "relaxed_in": "r²SCAN+U+rVV10 (U = 2.3 eV on Co)", "starting_structure": "a calculated one from the Open Quantum Materials Database"}, "ground_state": {"method": "r²SCAN+U+rVV10", "program": "dft", "energy_above_hull_meV_per_atom": 0, "magnetic_order": "antiferromagnetic"}, "notes_on_the_results": {"notes": ["By Löwdin's projections, Co's d orbitals hold 7.24 electrons, and dxy + dx²−y² − (dxz + dyz)/2 − dz² is −0.47, with z along the axis of Vzz. These counts move charge from anions to cations, so they compare only between sites with like neighbours, and to about 0.03 electron. A positive imbalance makes Vzz more positive, but uneven p orbitals, which aren't counted, often outweigh it.", "The remaining notes are on the crystal's structure and ground state.", "The electrons with a U may settle in several states, and this is the lowest that a search found in this cell."]}, "run_times": {"this_property": ["r²SCAN+U+rVV10 single point with electric field gradients (36 atoms, 96 k-points, spin-polarised): 2.8 min on 16 vCPUs (Intel Xeon).", "r²SCAN+U+rVV10 single point (36 atoms, 96 k-points, spin-polarised): 2.3 min on 16 vCPUs (Intel Xeon).", "Together these used 81 vCPU-minutes."]}}